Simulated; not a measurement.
{"formula": "Tl2Lu3Cu5S8", "space_group": "Cm", "property": "electric field gradients and quadrupole couplings", "method": {"name": "r²SCAN", "program": "dft", "known_error": "In our tests on 74 crystals, 83 quadrupole couplings of various elements lay typically 10% from the measured ones, and within 25% four times in five, though small ones can be far off."}, "notes": ["The gradients are for atoms at rest. Vzz is the tensor's principal value of largest size. A coupling is the size of eQVzz/h, for the isotope's tabulated quadrupole moment Q (Stone, IAEA, INDC(NDS)-0833, 2021). A site's number counts its element's sites in the structure's order.", "Spin–orbit coupling is left out, which can move the gradients at and beside Tl and Lu. In our tests it moved some heavy elements' by next to nothing, and Bi's in Bi₂Se₃ by over half.", "We haven't compared a gradient at Tl1 and Tl2 with measurement, so the known error doesn't cover it.", "The remaining notes are on the crystal's structure and ground state.", "r²SCAN puts Cu's and Ag's filled d levels too high, so such a compound's gap is typically 0.6 to 1.1 eV too narrow, and can close."], "caution": "Some of these results are doubtful; see the notes after them.", "values": {"sites": {"Tl1": {"Vzz_1e21_V_per_m2": -4.04, "asymmetry": 0.76}, "Tl2": {"Vzz_1e21_V_per_m2": -12.0, "asymmetry": 0.52}, "Lu1": {"Vzz_1e21_V_per_m2": -6.7, "asymmetry": 0.47, "isotope": "175Lu", "quadrupole_coupling_size_MHz": 565, "highest_NQR_line_MHz": 118}, "Lu2": {"Vzz_1e21_V_per_m2": -3.44, "asymmetry": 0.05, "isotope": "175Lu", "quadrupole_coupling_size_MHz": 290, "highest_NQR_line_MHz": 62.2}, "Lu3": {"Vzz_1e21_V_per_m2": -6.51, "asymmetry": 0.49, "isotope": "175Lu", "quadrupole_coupling_size_MHz": 549, "highest_NQR_line_MHz": 115}, "Cu1": {"Vzz_1e21_V_per_m2": 9.6, "asymmetry": 0.04, "Vzz_axis": "along c", "isotope": "63Cu", "quadrupole_coupling_size_MHz": 51.1, "highest_NQR_line_MHz": 25.5}, "Cu2": {"Vzz_1e21_V_per_m2": 1.9, "asymmetry": 0.58, "Vzz_axis": "at 68° to its shortest bond (to S)", "isotope": "63Cu", "quadrupole_coupling_size_MHz": 10.1, "highest_NQR_line_MHz": 5.34}, "Cu3": {"Vzz_1e21_V_per_m2": 3.93, "asymmetry": 0.59, "Vzz_axis": "towards a neighbouring S", "isotope": "63Cu", "quadrupole_coupling_size_MHz": 20.9, "highest_NQR_line_MHz": 11.0}, "Cu4": {"Vzz_1e21_V_per_m2": 3.69, "asymmetry": 0.69, "Vzz_axis": "towards a neighbouring S", "isotope": "63Cu", "quadrupole_coupling_size_MHz": 19.6, "highest_NQR_line_MHz": 10.6}, "Cu5": {"Vzz_1e21_V_per_m2": 1.5, "asymmetry": 0.68, "Vzz_axis": "at 66° to its shortest bond (to S)", "isotope": "63Cu", "quadrupole_coupling_size_MHz": 7.97, "highest_NQR_line_MHz": 4.28}, "S1": {"Vzz_1e21_V_per_m2": -4.2, "asymmetry": 0.57, "isotope": "33S", "quadrupole_coupling_size_MHz": 7.05, "highest_NQR_line_MHz": 3.71}, "S2": {"Vzz_1e21_V_per_m2": -4.04, "asymmetry": 0.55, "isotope": "33S", "quadrupole_coupling_size_MHz": 6.78, "highest_NQR_line_MHz": 3.56}, "S3": {"Vzz_1e21_V_per_m2": 4.1, "asymmetry": 0.77, "isotope": "33S", "quadrupole_coupling_size_MHz": 6.88, "highest_NQR_line_MHz": 3.77}, "S4": {"Vzz_1e21_V_per_m2": 5.08, "asymmetry": 0.91, "isotope": "33S", "quadrupole_coupling_size_MHz": 8.52, "highest_NQR_line_MHz": 4.82}, "S5": {"Vzz_1e21_V_per_m2": 7.93, "asymmetry": 0.54, "isotope": "33S", "quadrupole_coupling_size_MHz": 13.3, "highest_NQR_line_MHz": 6.97}, "S6": {"Vzz_1e21_V_per_m2": 8.2, "asymmetry": 0.5, "isotope": "33S", "quadrupole_coupling_size_MHz": 13.8, "highest_NQR_line_MHz": 7.17}, "S7": {"Vzz_1e21_V_per_m2": -4.53, "asymmetry": 0.46, "isotope": "33S", "quadrupole_coupling_size_MHz": 7.6, "highest_NQR_line_MHz": 3.93}, "S8": {"Vzz_1e21_V_per_m2": 4.48, "asymmetry": 0.88, "isotope": "33S", "quadrupole_coupling_size_MHz": 7.52, "highest_NQR_line_MHz": 4.22}}}, "structure": {"cell": {"a": 13.742, "b": 3.867, "c": 14.298, "beta": 111.56}, "sites": [["Tl", "2a", 0, 0, 0], ["Tl", "2a", 0.3737, 0, 0.5874], ["Lu", "2a", 0.0387, 0, 0.415], ["Lu", "2a", 0.1769, 0, 0.8008], ["Lu", "2a", 0.3354, 0, 0.1812], ["Cu", "2a", 0.3931, 0, 0.7934], ["Cu", "2a", 0.5866, 0, 0.2528], ["Cu", "2a", 0.6562, 0, 0.6054], ["Cu", "2a", 0.713, 0, 0.9956], ["Cu", "2a", 0.7861, 0, 0.3435], ["S", "2a", 0.0612, 0, 0.6048], ["S", "2a", 0.308, 0, 0.9911], ["S", "2a", 0.3881, 0, 0.3812], ["S", "2a", 0.5682, 0, 0.8435], ["S", "2a", 0.6776, 0, 0.4381], ["S", "2a", 0.6968, 0, 0.1607], ["S", "2a", 0.7984, 0, 0.7579], ["S", "2a", 0.9858, 0, 0.2155]], "relaxed_in": "r²SCAN", "starting_structure": "a guess, made by putting other elements into another crystal's structure, and relaxing or resizing it with learned potentials"}, "ground_state": {"method": "r²SCAN", "program": "dft", "energy_above_hull_meV_per_atom": 0, "magnetic_order": "none"}, "notes_on_the_results": {"notes": ["By Löwdin's projections, Cu1's d orbitals hold 9.77 electrons, and dxy + dx²−y² − (dxz + dyz)/2 − dz² is −0.02, with z along the axis of Vzz; Cu3's d orbitals hold 9.79 electrons, and dxy + dx²−y² − (dxz + dyz)/2 − dz² is +0.01, with z along the axis of Vzz; Cu4's d orbitals hold 9.78 electrons, and dxy + dx²−y² − (dxz + dyz)/2 − dz² is +0.02, with z along the axis of Vzz. These counts move charge from anions to cations, so they compare only between sites with like neighbours, and to about 0.03 electron. A positive imbalance makes Vzz more positive, but uneven p orbitals, which aren't counted, often outweigh it.", "Where the asymmetry is near 1, Vzz's sign and axis say little."]}, "run_times": {"this_property": ["r²SCAN single point with electric field gradients (18 atoms, 120 k-points): 56 s on 16 vCPUs (Intel Xeon).", "r²SCAN single point (18 atoms, 120 k-points): 81 s on 16 vCPUs (Intel Xeon).", "Together these used 37 vCPU-minutes."]}}